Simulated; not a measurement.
{"formula": "SrNb2V2O11", "space_group": "Cm", "property": "core-level binding energy in X-ray photoemission", "of": {"line": "Nb 3d5/2"}, "method": {"name": "HSE06 without the valence electrons' spin–orbit coupling, with a core electron taken out of one atom in a supercell of 48 atoms, and the valence electrons relaxed (ΔSCF)", "program": "dft", "known_error": "In our tests without moments, this calculation in HSE06 put 15 measured lines of elements past Ti too low by 0.4 to 2.8 eV, so only differences between one element's crystals should be set against measurements."}, "notes": ["The hole leaves the supercell charged. The DFT code adds 0.51 eV for its periodic images, with the electrons' permittivity of 4.1 to 4.8 that it gives in r²SCAN.", "Counted from the valence band's top, an energy tells as much of that top as of the atom's charge, and a spectrum that is counted from the Fermi level would lie higher.", "The sites of Nb are numbered as the structure lists them, and a value without a site is the mean over its atoms.", "The energies are the calculation's own, with no measured line to set their scale. In the supercell, the DFT code's search for a lower state of the electrons was off. Satellites, vibrations and surfaces are left out.", "The remaining notes are on the crystal's structure and ground state.", "In our tests on thirteen oxides of pentavalent V, the gap in r²SCAN was from 13% narrower than the measured one to 30% wider, and more often wider."], "values": {"binding_energy_from_the_valence_band_top_eV": 203.23, "binding_energy_from_the_valence_band_top_by_site_eV": {"Nb1": 203.21, "Nb2": 203.26}, "counted_from": "the valence band's top"}, "structure": {"cell": {"a": 9.526, "b": 5.552, "c": 9.504, "beta": 109.22}, "sites": [["Sr", "2a", 0, 0, 0], ["Nb", "2a", 0.0863, 0, 0.3896], ["Nb", "2a", 0.8271, 0, 0.6116], ["V", "2a", 0.3659, 0, 0.185], ["V", "2a", 0.5735, 0, 0.8157], ["O", "2a", 0.2326, 0, 0.2714], ["O", "2a", 0.2718, 0, 1.0063], ["O", "2a", 0.5986, 0, -0.0057], ["O", "2a", 0.7466, 0, 0.7896], ["O", "2a", 0.9269, 0, 0.4687], ["O", "4b", 0.192, 0.2505, 0.5164], ["O", "4b", 0.4745, 0.2593, 0.2262], ["O", "4b", 0.4743, 0.2592, 0.7445]], "relaxed_in": "r²SCAN", "starting_structure": "a calculated one from the Open Quantum Materials Database"}, "ground_state": {"method": "r²SCAN", "program": "dft", "energy_above_hull_meV_per_atom": 0, "magnetic_order": "none"}, "notes_on_the_results": {"notes": ["The same calculation in plain r²SCAN gives a mean of 204.96 eV. Part of that difference is the core's own, and alike in all of the element's crystals."]}, "run_times": {"this_property": ["HSE06 single point (16 atoms, 18 k-points): 16 s on 16 vCPUs (Intel Xeon).", "r²SCAN DFPT permittivity and Born charges with their ground state (16 atoms, 81 k-points, further k-points of its own for the field's response): 20 s on 16 vCPUs (AMD EPYC).", "pydefect, image-charge correction: 1 s on 4 vCPUs (Intel Xeon).", "HSE06 ΔSCF core-level binding energy from a ground state and a spin-polarised core-hole run, 2 runs (48 atoms, 6 k-points): 9.0 to 11 min each on 16 vCPUs (AMD EPYC).", "r²SCAN single point (16 atoms, 18 k-points): 9 s on 4 vCPUs (AMD EPYC).", "r²SCAN ΔSCF core-level binding energy from a ground state and a spin-polarised core-hole run, 2 runs (48 atoms, 6 k-points): 52 to 54 s each on 16 vCPUs (AMD EPYC).", "Together these used 6.0 vCPU-hours."]}}